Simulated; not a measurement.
{"formula": "Li7AuN2", "space_group": "Cmmm", "property": "Bader charges", "method": {"name": "r²SCAN, with Bader's analysis of the density", "program": "our DFT code", "known_error": "In our tests on over 100 crystals, our DFT code's and VASP's mean charges of an element differed by 0.01 e in the median, and by about 0.3 e at most, in perchlorates, where our DFT code's match a calculation with all the electrons."}, "notes": ["A Bader charge is not an oxidation state: in a salt it's usually smaller, and in an alloy it also counts how the atoms share the space.", "Our own script averages the atoms' charges, and gives any maximum of the density on a bond between two like atoms of a non-metal or metalloid to those atoms.", "The values leave out spin–orbit coupling.", "The remaining notes are on the crystal's structure and ground state.", "The ground state's two gaps alone don't show whether spin–orbit coupling has inverted the bands."], "caution": "The crystal's structure or ground state is in some doubt; see the notes after the results.", "values": {"mean_charges_e": {"Li": 0.85, "Au": -1.24, "N": -2.37}, "mean_basin_volumes_Å3": {"Li": 3.6, "Au": 43.8, "N": 29.4}}, "structure": {"cell": {"a": 6.382, "b": 10.412, "c": 3.836}, "sites": [["Li", "2a", 0, 0, 0], ["Li", "4j", 0, 0.1914, 0.5], ["Li", "8p", 0.1908, 0.3449, 0], ["Au", "2c", 0.5, 0, 0.5], ["N", "4i", 0, 0.188, 0]], "relaxed_in": "r²SCAN", "starting_structure": "a calculated one from the Alexandria database"}, "ground_state": {"method": "r²SCAN", "program": "our DFT code", "energy_above_hull_meV_per_atom": 15, "magnetic_order": "none"}, "notes_on_the_results": {"notes": ["The remaining notes are on the crystal's structure and ground state.", "In r²SCAN, a gap as narrow as this crystal's is often half the real one, or less."]}, "run_times": {"this_property": ["Our DFT code, r²SCAN single point with Bader charges (10 atoms, 288 k-points): 9 s on 4 vCPUs (Intel Xeon)."]}}